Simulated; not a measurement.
{"formula": "ZnInON", "space_group": "Pmc2_1", "property": "lattice thermal conductivity", "of": {"temperature_K": 300}, "method": {"name": "the phonons' Boltzmann equation with three-phonon, four-phonon and isotope scattering, and wave-like tunnelling between branches, on forces from r²SCAN", "program": "The DFT code, phono3py 4.13 and FourPhonon 1.3, with our own scripts for the force constants", "known_error": "In our test of r²SCAN near 300 K on 44 crystals that are bonded in three dimensions, it lay typically 13% above single crystals' measured values and 50% above polycrystals', and one in ten was off by a factor of 2."}, "notes": ["The conductivity is a mean over directions, for the perfect lattice as it is at 0 K, whether or not that survives to this temperature.", "The force constants were fitted to the forces in 178 randomly displaced supercells, without the long-range forces of Born charges, for which the crystal's gap in r²SCAN is too narrow.", "The strongest bonds set the cubic forces' share, which says little of a loosely held atom.", "The carriers' medians are weighted by the heat that each mode carries, and that of the free path needn't be the product of the other two. These medians follow whichever modes still carry the heat, so more scattering can raise them.", "Branches are counted from the lowest at each wavevector.", "The phonons' mesh has 1,215 wavevectors, and a listed mode's share of the heat is that of all its equivalent wavevectors together. The modes nearest Γ also stand for the longer waves that the mesh misses, so their shares, and those of the lowest frequencies, depend on the mesh.", "The grains' walls are taken to scatter every phonon. The values by axis within one grain include tunnelling.", "The crystal is taken as perfectly ordered, and any mixing of its elements on one kind of site, as in a solid solution, would usually lower the conductivity, and greatly if their masses differ widely.", "Wavevectors q are in the reciprocal axes of the conventional cell.", "The remaining notes are on the crystal's structure and ground state.", "The gap of an oxide of Zn, Cd, In or tetravalent Sn in r²SCAN is often half the real one."], "structure": {"cell": {"a": 3.453, "b": 5.809, "c": 5.452}, "sites": [["Zn", "2a", 0, 0.1772, 0], ["In", "2b", 0.5, 0.332, 0.4863], ["O", "2a", 0, 0.1568, 0.619], ["N", "2b", 0.5, 0.3168, 0.0973]], "relaxed_in": "r²SCAN", "starting_structure": "a calculated one from the Open Quantum Materials Database"}, "values": {"conductivity_W_per_m_K": 28, "conductivity_by_axis_W_per_m_K": {"a": 34, "b": 23, "c": 25}, "isotopically_pure_conductivity_W_per_m_K": 28, "conductivity_in_100_nm_grains_W_per_m_K": 13, "conductivity_by_axis_within_one_100_nm_grain_W_per_m_K": {"a": 16, "b": 10, "c": 12}, "frequency_below_which_heat_is_carried_in_100_nm_grains_cm-1": {"50%": 90, "90%": 176}, "percent_of_heat_by_the_lowest_three_branches_in_100_nm_grains": 55, "lattice_thermal_diffusivity_mm2_per_s": 11, "isochoric_heat_capacity_MJ_per_m3_K": 2.42, "heat_carriers": {"median_free_path_nm": 130, "median_speed_km_per_s": 2.5, "median_lifetime_ps": 46, "percent_of_heat_capacity_that_carries_half_the_heat": 1.4}, "frequency_below_which_heat_is_carried_cm-1": {"50%": 62, "90%": 135}, "percent_of_heat_by_frequency_cm-1": {"0 to 20": 6, "20 to 40": 22, "40 to 60": 18, "60 to 80": 18, "80 to 100": 13, "100 to 120": 9, "120 to 140": 6, "140 to 160": 3, "160 to 180": 2, "over 180": 4}, "percent_of_heat_by_branch": {"1": 21, "2": 26, "3": 27, "4": 6, "5": 4, "6": 5, "7 to 24": 12}, "modes_that_carry_the_most_heat": [{"branch": 3, "at": "q = (1/15, 0, 0)", "equivalent_wavevectors": 2, "frequency_cm-1": 38, "speed_km_per_s": 5.8, "lifetime_ps": 250, "percent_of_heat": 3.5}, {"branch": 3, "at": "q = (1/15, 1/9, 0)", "equivalent_wavevectors": 4, "frequency_cm-1": 52, "speed_km_per_s": 5.6, "lifetime_ps": 120, "percent_of_heat": 2.7}, {"branch": 3, "at": "q = (0, 1/9, 0)", "equivalent_wavevectors": 2, "frequency_cm-1": 34, "speed_km_per_s": 5.3, "lifetime_ps": 230, "percent_of_heat": 2.6}, {"branch": 3, "at": "q = (1/15, 1/9, 1/9)", "equivalent_wavevectors": 8, "frequency_cm-1": 61, "speed_km_per_s": 5.2, "lifetime_ps": 69, "percent_of_heat": 2.4}, {"branch": 3, "at": "q = (1/15, 0, 1/9)", "equivalent_wavevectors": 4, "frequency_cm-1": 52, "speed_km_per_s": 5.4, "lifetime_ps": 100, "percent_of_heat": 2.1}, {"branch": 3, "at": "q = (0, 0, 1/9)", "equivalent_wavevectors": 2, "frequency_cm-1": 38, "speed_km_per_s": 5.5, "lifetime_ps": 130, "percent_of_heat": 1.8}, {"branch": 3, "at": "q = (0, 1/9, 1/9)", "equivalent_wavevectors": 4, "frequency_cm-1": 48, "speed_km_per_s": 4.9, "lifetime_ps": 95, "percent_of_heat": 1.6}, {"branch": 2, "at": "q = (0, 0, 1/9)", "equivalent_wavevectors": 2, "frequency_cm-1": 18, "speed_km_per_s": 2.6, "lifetime_ps": 510, "percent_of_heat": 1.5}], "heat_capacity_weighted_anharmonic_linewidth_percent_of_frequency": 0.98, "cubic_forces_at_classical_thermal_displacements_percent_of_harmonic": 20, "four_phonon_percent_of_heat_carrying_phonons_scattering": 8, "tunnelling_percent_of_conductivity": 0}, "ground_state": {"method": "r²SCAN", "program": "dft", "energy_above_hull_meV_per_atom": 51, "magnetic_order": "none"}, "notes_on_the_results": {"notes": ["The conductivity would be 9% higher without four-phonon scattering, and 1% lower in the relaxation-time approximation.", "Our own correction for the longest sound waves, which phono3py's mesh samples poorly, gives 12% of the conductivity.", "By the fitted force constants, the lowest optical mode at Γ is 79 cm⁻¹, moving the atoms mostly along a, with 90% of its kinetic energy on In; and the lowest mode of the waves that double the cell, at q = (0, 1/2, 0), is 54 cm⁻¹, moving the atoms mostly along c, with 69% of its kinetic energy on In and 20% on Zn. A mode can be low because its atoms are heavy, so these shares needn't show which atom is held most loosely.", "A separate calculation of its harmonic spectrum, by frozen waves, found no imaginary mode at its own wavevectors."]}, "run_times": {"this_property": ["Drawing of randomly displaced supercells: 1 s on 4 vCPUs (AMD EPYC).", "r²SCAN single point, 182 runs: from 7 s (40 atoms, 3×3×3 k-mesh) to 27 s (40 atoms, 80 k-points) on 16 vCPUs (AMD EPYC), summing to 40 min.", "phono3py and FourPhonon, phonon Boltzmann transport with three-phonon scattering and randomly sampled four-phonon processes, after a fit of force constants to given forces (8 atoms, 1,215 three-phonon q-points): 3.4 min on 16 vCPUs (AMD EPYC).", "Together these used 12 vCPU-hours."]}}